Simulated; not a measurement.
{"formula": "BaNbVO6", "space_group": "P3", "property": "second-order optical susceptibility", "method": {"name": "r²SCAN perturbation theory to third order, for the electrons at low frequency with the ions held", "program": "The DFT code, with our own scripts for the figures over directions", "known_error": "In our tests on 17 crystals with gaps over 1.5 eV in r²SCAN, a main entry was typically 15% from the one measured with infrared light and at worst 3 times it, in NaNO₂, and small entries were far rougher."}, "notes": ["The response has local fields but no excitons, and keeps r²SCAN's own gap, which is about 3.1 eV on its k-mesh, though a mesh can miss the band edges.", "d is half of χ⁽²⁾, in Voigt's notation with x along a and z along c. Symmetry, and Kleinman's at low frequency, gives the entries that aren't listed, and all change sign in the inverted crystal.", "A powder's d is Kurtz and Perry's root mean square over orientations, which ignores phase matching. The largest d is a size, without its sign.", "The remaining notes are on the crystal's structure and ground state.", "In our tests on thirteen oxides of pentavalent V, the gap in r²SCAN was from 13% narrower than the measured one to 30% wider, and more often wider."], "structure": {"cell": {"a": 5.203, "c": 5.691}, "sites": [["Ba", "1a", 0, 0, 0], ["Nb", "1b", "1/3", "2/3", 0.4543], ["V", "1c", "2/3", "1/3", 0.5493], ["O", "3d", 0.3961, 0.0156, 0.3083], ["O", "3d", 0.4084, 0.397, 0.6957]], "relaxed_in": "r²SCAN", "starting_structure": "a calculated one from the Alexandria database"}, "values": {"powder_d_pm_per_V": 4.77, "largest_d_with_pump_and_harmonic_polarised_alike_pm_per_V": 7.18, "light_polarised_for_that_d": "at θ = 73° from z and φ = −48° from x", "d_pm_per_V": {"d11": 4.71, "d22": -3.57, "d33": 2.77, "d31": -2.6}, "refractive_indices_for_light_polarised": {"across c": 2.183, "along c": 1.802}, "miller_ratio_pm_per_V": 0.138}, "ground_state": {"method": "r²SCAN", "program": "dft", "energy_above_hull_meV_per_atom": 58, "magnetic_order": "none"}, "notes_on_the_results": {"notes": ["Miller's ratio is the powder's d over the cube of the mean linear susceptibility. The run bounds its own numerical error at 0.01 pm/V in an entry of d."]}, "run_times": {"this_property": ["r²SCAN DFPT Raman tensors and χ⁽²⁾ with their ground state (9 atoms, 3×3×3 k-mesh, 4×4×4 k-mesh for the density and further k-points of its own for the field's response): 25 s on 16 vCPUs (AMD EPYC)."]}}